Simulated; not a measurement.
{"title": "A matched pair for the selective deposition of Ru: RuCpEt(CO)₂, with Hacac as the inhibitor, on Ru(0001) and on SiO₂", "precursor": "RuCpEt(CO)₂ [dicarbonyl(cyclopentadienyl)(ethyl)ruthenium]", "inhibitor": "Hacac [acetylacetone (enol)]", "co-reactant": "H₂ [hydrogen]", "series": ["Selective deposition: each precursor, after Hacac [acetylacetone (enol)], on two surfaces. The first is bare Ru(0001), and the second is amorphous SiO₂ with 4.1 OH per nm²", "Selective deposition: RuCpEt(CO)₂ [dicarbonyl(cyclopentadienyl)(ethyl)ruthenium], after each inhibitor, on two surfaces. The first is bare Ru(0001), and the second is amorphous SiO₂ with 4.1 OH per nm²"], "method": "Plane-wave PAW DFT, on periodic slabs. Learned potentials quenched any glass and proposed the poses and paths, and r²SCAN+rVV10 refined the lowest, so it gives the structures, bond lengths and charges. The other functionals' energies are single points on those structures, with hybrids only where the slab has a gap. A lower pose or path may exist, and only a few sorts of first reaction were searched. On a layer those were up to three sorts at what is left of the surface, and one attack on the inhibitor.", "known_errors": "Such calculations failed our test of whether they predict a measured selectivity. A kinetic rule, which we fixed beforehand, turned their energies into a call of growth on one surface, on the other, or with no selectivity. It was right for 22 of 50 published cases (44%), where always saying “no selectivity” is right for 25. Of the 25 selective cases it got 6 and had 3 backwards, and it called 9 of the other 25 selective. Where all the functionals agreed it was right for 19 of 38. On 24 further cases it got 11, as does that same guess. This tests the slabs, the energies and that rule together, and says nothing of any one energy's accuracy. The simpler comparisons of rates that are given here weren't tested themselves, and neither they nor the methods' agreement should be read as a forecast of whether or where a film grows. Each surface is one small, ideal patch, which is taken to stay as it is. A rate is that of the most reactive site that was found, however scarce, so a face with few such sites can seem as reactive as one with many. Steps, grain boundaries, dirt, later reactions, the precursor's decomposition in the gas and the growth of nuclei are left out, so a ratio of first steps' rates isn't a film's selectivity. This method's transition states missed our check against measurements: r²SCAN+rVV10 put 18 of 19, mostly of small molecules on silicon and metals, lower against the gas than experiments do, and was off by 0.38 eV on average (76% of their mean size, or 3.7 decades in a rate at 250 °C), and rev-vdW-DF2 by 0.30 eV (59%). A second check judged r²SCAN+rVV10's mean errors by pass marks that we fixed beforehand. Its measurements are mostly of small molecules, and its desorptions mostly of weakly bound ones, near 200 K. The 55 free-energy barriers to desorption from metals were 22% off, mostly too high, which passes, but is no better than guessing one value for all (rev-vdW-DF2 was 30% off, mostly too low, and misses). Without Au and Ag r²SCAN+rVV10's error is 32%, which would miss. The 31 on bare oxides and graphite were 18% off, which passes (rev-vdW-DF2 was 29% off, and misses). The 20 prefactors of desorption were 1.5 decades off, mostly too high, which only just passes, but is no better than guessing one value for all. The 16 free-energy barriers to a first reaction on metals were 26% off, mostly too low, which misses (rev-vdW-DF2 was 26% off, mostly too low, and misses). The 14 free-energy barriers to a layer's decomposition on metals were 51% off, mostly too high, which misses, and is no better than guessing one value for all (rev-vdW-DF2 was 50% off, and misses). The worst was four times too high, in a perfect layer that left its fragments no free site, and 3 more layers gave no value. The 10 chances that a precursor reacts at a collision were 4.2 decades off, too high in 8, which misses, and is no better than guessing one value for all (rev-vdW-DF2 was 4.0 decades off, too high in 8, and misses). About half of those references are our estimates from the dose that saturates a face, whereas the calculation is for its best site. The 12 chances that H₂ or CH₄ reacts at a collision with a metal were 1.6 decades off, too high in 12, which passes (rev-vdW-DF2 was 1.0 decades off, too high in 10, and passes). The 43 full layers' densities were 27% off, which misses. On metals the outcome was right for 42 of 43 molecules that react on heating, and 18 of 27 that leave whole, which misses. Another 5 of its slowest cases hadn't ended. No rate was checked for a precursor of Mo, Ru or Hf, on a native oxide, or for any precursor on a layer. The SiO₂ slab isn't in its lowest form. The values here count from the slab as it was prepared, unless they say otherwise.", "definitions": "Energies are electronic ones, in eV, with no zero-point term. A binding energy, a top and a reaction energy count from the surface and the molecule apart, and are negative where they lie lower. A reaction's top is its highest saddle, or what stands in for one, and its products may lie higher still. Its barrier is that top above the whole molecule's bound state, as it's given. No barrier was searched between that state and the gas or a path's start, so the desorption barrier is taken as the binding's size. A reaction's values are those of the site where its path was followed, and its product may lie lower at another. A table of the fastest reaction's rates takes each method's own fastest at each temperature. But on a layer each reaction's way in from the gas was followed too, and gives the top where it's the harder step. A layer's loss counts from the intact layer, with any co-reactant apart. It's that of one of the better-held molecules, so a weaker one may go sooner, and the last ones later. A method that has no value for it is given r²SCAN+rVV10's in the fates. Those and the uptakes are a freshly dosed layer's, before any co-reactant. A star marks what is bound to the surface, and ·H a molecule or ligand that has taken up a hydrogen.", "rates": {"about": "Rates are by transition-state theory, from each named method's energies on r²SCAN+rVV10's structures, with a value for each temperature. The spread is the range of the methods' logarithms. rev-vdW-DF2 and optB88-vdW are close kin, so their agreement shows little. Gases are ideal, with their translation, rigid rotation, symmetry number and spin. Calculated vibrations are r²SCAN+rVV10's harmonic ones, of the whole molecule and of the surface's light atoms that it engages. A small imaginary one counts as real, and any under 50 cm⁻¹ is raised to that. Estimated vibrations come from a rule of ours, which turns a gas's rigid motions into soft vibrations and is fitted to calculated ones, so their prefactors are only typical ones. On 919 calculated states, most of them outside that fit, it misses the free energy's thermal part by 12% on average (about 13-fold in a rate at 280 °C), and by far more with bulky ligands, so it's shifted to match a like calculated state where there is one. For a bulky precursor that is bonded or reacting on an insulator's layer, that shift instead comes from fits of ours to how tightly its structure is held, made on about 4,000 calculated states. With each face left out in turn, they miss those states' thermal part by 5% on average (about threefold in a rate at 250 °C). They're less sure in the most crowded states, and at a top that is no saddle. On a conductor's layer the same fits are used, and are less sure, since they were made on insulators. They're corrected there by half of their mean miss on the clean face, for that precursor or else for others. Every site is taken to cover 0.2 nm², to match the calculated one, to ignore its neighbours and to trap each molecule that strikes it while it's empty. Desorption follows from that by detailed balance. “At once” marks a constant over kT/h, about 10¹³ s⁻¹, where this theory fails and no spread is given. A reaction's rate is how fast an unreacted site is converted for good, if that were its only reaction. A product can fall back until its by-product leaves, or until a further step uses it up, which is assumed to take a second. Only the time that a site spends unreacted is counted, so a rate can exceed that step's. A layer's group that leaves as a molecule counts as lost only once it's in the gas. An H atom that splits off an arriving molecule on a metal is assumed not to return. The rate includes the wait for a molecule, so it can't exceed the collisions, and methods that all reach that limit may still differ on the barrier. Tunnelling, other conformers and a weakly bound molecule's free gliding are left out, so the spread isn't the whole error. These are single steps on an ideal face, and not rates of growth.", "celsius": [150, 250, 350], "pressures_Pa": {"precursor": 10, "inhibitor": 100, "co-reactant": 100}}, "surfaces": {"Ru(0001)": {"is": "bare Ru(0001)", "work_function_eV": {"r²SCAN+rVV10": 5.15}}, "SiO₂": {"is": "amorphous SiO₂ with 4.1 OH per nm²", "note": "This is one patch of 1.5 nm² of one glass, whose sites differ from each other and from other patches'. It has strained small rings, and hollows about 5 Å deep.", "slab's_band_edges_from_the_vacuum_eV": {"r²SCAN+rVV10": {"highest_filled": -8.15, "lowest_empty": -1.93}, "HSE06-D3(BJ)": {"highest_filled": -9.09, "lowest_empty": -1.75}}}}, "precursor_on_the_clean_surfaces": {"Ru(0001)": {"cell": "1.01 nm², 64 atoms before the gas, 3×3 k-points and 540 eV", "whole_molecule": {"held_by": "5 bonds between its C and the face's Ru, 2 bonds between its O and the face's Ru and 3 bonds between its Ru and the face's Ru", "shortest_distances_Å": {"its C to the face's Ru": 2.04, "its O to the face's Ru": 2.13, "its Ru to the face's Ru": 2.79}, "its_most_stretched_bond": "C–O, by 9%", "bader_charge_of_the_bound_molecule_e": -0.93, "binding_energy_eV": {"r²SCAN+rVV10": -3.23, "rev-vdW-DF2": -2.72, "optB88-vdW": -2.55, "spread": "0.68 eV (21%)"}, "vibrations": "calculated", "desorption": {"log10_prefactor_per_second_at_250_C": 19.8, "log10_rate_constant_per_second": {"r²SCAN+rVV10": [-18.4, -11.1, -6.1], "rev-vdW-DF2": [-12.3, -6.1, -2.0], "optB88-vdW": [-10.3, -4.5, -0.6], "spread": [8.1, 6.6, 5.5]}}}, "fastest_reaction_by_r²SCAN+rVV10_at_250_C": {"equation": "RuCpEt(CO)₂ → C₉H₉O₂Ru* + H*, by C–H scission", "doubts": ["Some of these results are doubtful; see the notes after them."], "sort": "scission of one of its C–H bonds", "lengths_at_its_top_Å": {"C–H, parting": 1.43}, "bader_charge_of_the_gas's_atoms_at_its_end_e": -1.42, "barrier_eV": {"r²SCAN+rVV10": 0.19, "rev-vdW-DF2": 0.19, "optB88-vdW": 0.32, "spread": "0.13 eV (68%)"}, "top_eV": {"r²SCAN+rVV10": -3.04, "rev-vdW-DF2": -2.52, "optB88-vdW": -2.23, "spread": "0.81 eV (27%)"}, "reaction_energy_eV": {"r²SCAN+rVV10": -3.64, "rev-vdW-DF2": -3.07, "optB88-vdW": -2.77, "spread": "0.87 eV (24%)"}, "vibrations": "calculated and estimated", "log10_prefactor_per_second_at_250_C": 12.9, "notes_on_the_results": {"doubts": ["Another proposed path, which might be lower, came to nothing in DFT."]}}, "log10_rate_of_the_fastest_reaction_per_site_per_second": {"r²SCAN+rVV10": [4.2, 4.2, 4.1], "rev-vdW-DF2": [4.2, 4.2, 4.1], "optB88-vdW": [4.2, 4.2, 4.1], "spread": [0.0, 0.0, 0.0]}, "other_reactions": [{"equation": "RuCpEt(CO)₂ → Ru(C₅H₅)Et(CO)* + CO*", "doubts": ["Some of these results are doubtful; see the notes after them."], "r²SCAN+rVV10": {"reaction_energy_eV": -3.89}, "notes_on_the_results": {"doubts": ["Its reaction energy is that of a lower form of the product, to which no way was calculated."]}}]}, "SiO₂": {"cell": "1.45 nm², 101 atoms before the gas, 1×1 k-points and 540 eV", "doubts": ["Some of these results are doubtful; see the notes after them."], "whole_molecule": {"held_by": "2 hydrogen bonds between its O and the face's H", "shortest_distances_Å": {"its O to the face's H": 1.78}, "bader_charge_of_the_bound_molecule_e": 0.03, "binding_energy_eV": {"r²SCAN+rVV10": -1.08, "rev-vdW-DF2": -0.96, "optB88-vdW": -1.32, "HSE06-D3(BJ)": -1.16, "ωB97M-V": -1.03, "spread": "0.36 eV (33%)"}, "vibrations": "calculated", "desorption": {"log10_prefactor_per_second_at_250_C": 19.2, "log10_rate_constant_per_second": {"r²SCAN+rVV10": [7.8, 10.0, 11.4], "rev-vdW-DF2": [9.1, 11.1, 12.4], "optB88-vdW": [4.9, 7.6, 9.5], "HSE06-D3(BJ)": [6.8, 9.2, 10.8], "ωB97M-V": [8.3, 10.4, 11.8], "spread": [4.2, 3.5, 2.9]}}}, "fastest_reaction_by_r²SCAN+rVV10_at_250_C": {"equation": "O–H* + RuCpEt(CO)₂ → O–Ru(C₅H₅)(CO)₂* + C₂H₆", "doubts": ["Its top is the highest structure on the lowest way through all that DFT's search calculated, and may be no true saddle.", "Some of these results are doubtful; see the notes after them."], "sort": "exchange of its Et with the face's O–H", "lengths_at_its_top_Å": {"O–H, parting": 1.42, "Ru–C, parting": 2.34, "H–C, forming": 1.39, "Ru–O, forming": 3.1}, "barrier_eV": {"r²SCAN+rVV10": 1.19, "rev-vdW-DF2": 1.11, "optB88-vdW": 1.16, "HSE06-D3(BJ)": 1.22, "ωB97M-V": 1.09, "spread": "0.13 eV (11%)"}, "top_eV": {"r²SCAN+rVV10": 0.11, "rev-vdW-DF2": 0.14, "optB88-vdW": -0.16, "HSE06-D3(BJ)": 0.06, "ωB97M-V": 0.06, "spread": "0.30 eV (273%)"}, "reaction_energy_with_the_by_product_in_the_gas_eV": {"r²SCAN+rVV10": -1.17, "rev-vdW-DF2": -1.12, "optB88-vdW": -1.42, "HSE06-D3(BJ)": -1.27, "ωB97M-V": -1.4, "spread": "0.30 eV (26%)"}, "desorption_barrier_of_the_by_product_eV": {"r²SCAN+rVV10": 0.19, "rev-vdW-DF2": 0.16, "optB88-vdW": 0.24, "HSE06-D3(BJ)": 0.19, "ωB97M-V": 0.19, "spread": "0.08 eV (42%)"}, "vibrations": "calculated", "log10_prefactor_per_second_at_250_C": 14.1, "notes_on_the_results": {"doubts": ["An approximate top stands in for its transition state, so its rate is rough."]}}, "log10_rate_of_the_fastest_reaction_per_site_per_second": {"r²SCAN+rVV10": [-2.1, -2.0, -1.8], "rev-vdW-DF2": [-2.5, -2.2, -2.0], "optB88-vdW": [1.0, 0.6, 0.4], "HSE06-D3(BJ)": [-1.5, -1.5, -1.4], "ωB97M-V": [-1.5, -1.4, -1.4], "spread": [3.5, 2.8, 2.4]}, "other_reactions": [{"equation": "O–H* + RuCpEt(CO)₂ → O–RuEt(CO)₂* + CpH", "doubts": ["Some of these results are doubtful; see the notes after them."], "r²SCAN+rVV10": {"reaction_energy_with_the_by_product_in_the_gas_eV": 1.08, "the_same_with_the_product_settled_to_a_lower_form_which_the_rates_do_not_use_eV": 0.85}, "notes_on_the_results": {"doubts": ["Its rate has the by-product leave before the product takes its settled form, which has more bonds to the face. If the two go together, the reaction may last more readily than its rate says, by up to 2.1 decades in r²SCAN+rVV10 at 250 °C."]}}, {"equation": "RuCpEt(CO)₂ → Ru(C₅H₅)Et(CO)* + CO", "r²SCAN+rVV10": {"reaction_energy_with_the_by_product_in_the_gas_eV": 1.46, "the_same_with_the_product_settled_to_a_lower_form_which_the_rates_do_not_use_eV": 1.31}}], "notes_on_the_results": {"doubts": ["D3's coefficients for Ru switch near these structures, by a step of about 0.08 eV for each such atom, so HSE06-D3(BJ)'s values are less sure."]}}}, "inhibitor_on_the_clean_surfaces": {"Ru(0001)": {"cell": "1.01 nm², 64 atoms before the gas, 3×3 k-points and 540 eV", "whole_molecule": {"held_by": "4 bonds between its C and the face's Ru, 2 bonds between its O and the face's Ru and 1 bond between its H and the face's Ru", "shortest_distances_Å": {"its C to the face's Ru": 2.18, "its O to the face's Ru": 2.11, "its H to the face's Ru": 1.83}, "its_most_stretched_bond": "C–H, by 9%", "bader_charge_of_the_bound_molecule_e": -0.6, "binding_energy_eV": {"r²SCAN+rVV10": -2.17, "rev-vdW-DF2": -1.67, "optB88-vdW": -1.52, "spread": "0.65 eV (30%)"}, "vibrations": "calculated", "desorption": {"log10_prefactor_per_second_at_250_C": 20.0, "log10_rate_constant_per_second": {"r²SCAN+rVV10": [-6.1, -1.1, 2.3], "rev-vdW-DF2": [-0.2, 3.7, 6.3], "optB88-vdW": [1.5, 5.1, 7.5], "spread": [7.6, 6.2, 5.2]}}}, "fastest_reaction_by_r²SCAN+rVV10_at_250_C": {"equation": "Hacac → C₅H₇O₂* + H*, by C–H scission", "doubts": ["Some of these results are doubtful; see the notes after them."], "sort": "scission of one of its C–H bonds", "lengths_at_its_top_Å": {"C–H, parting": 1.39}, "bader_charge_of_the_gas's_atoms_at_its_end_e": -1.01, "barrier_eV": {"r²SCAN+rVV10": 0.03, "rev-vdW-DF2": 0.03, "optB88-vdW": 0.06, "spread": "0.03 eV"}, "vibrations": "calculated", "notes_on_the_results": {"doubts": ["Its reaction energy is that of a lower form of the product, to which no way was calculated."]}}, "log10_rate_of_the_fastest_reaction_per_site_per_second": {"r²SCAN+rVV10": [5.4, 5.4, 5.3], "rev-vdW-DF2": [5.4, 5.4, 5.3], "optB88-vdW": [5.4, 5.4, 5.3], "spread": [0.0, 0.0, 0.0]}, "other_reactions": [{"equation": "Hacac → acac* + H*, by O–H scission", "doubts": ["Some of these results are doubtful; see the notes after them."], "notes_on_the_results": {"doubts": ["Its reaction energy is that of a lower form of the product, to which no way was calculated."]}}]}, "SiO₂": {"cell": "1.45 nm², 101 atoms before the gas, 1×1 k-points and 540 eV", "whole_molecule": {"held_by": "1 hydrogen bond between its O and the face's H", "shortest_distances_Å": {"its O to the face's H": 1.67}, "bader_charge_of_the_bound_molecule_e": 0.05, "binding_energy_eV": {"r²SCAN+rVV10": -1.15, "rev-vdW-DF2": -1.07, "optB88-vdW": -1.32, "HSE06-D3(BJ)": -1.18, "ωB97M-V": -1.15, "spread": "0.25 eV (22%)"}, "vibrations": "calculated", "desorption": {"log10_prefactor_per_second_at_250_C": 18.1, "log10_rate_constant_per_second": {"r²SCAN+rVV10": [5.5, 7.9, 9.5], "rev-vdW-DF2": [6.5, 8.7, 10.2], "optB88-vdW": [3.5, 6.3, 8.2], "HSE06-D3(BJ)": [5.1, 7.6, 9.3], "ωB97M-V": [5.5, 7.9, 9.6], "spread": [3.0, 2.4, 2.0]}}}, "fastest_reaction_by_r²SCAN+rVV10_at_250_C": {"equation": "OH* + Hacac → acac* + H₂O", "doubts": ["Some of these results are doubtful; see the notes after them."], "sort": "condensation of its O–H with the face's O–H group", "lengths_at_its_top_Å": {"O–H, parting": 1.37, "Si–O, parting": 1.82, "H–O, forming": 1.07, "Si–O, forming": 1.77}, "barrier_eV": {"r²SCAN+rVV10": 1.35, "rev-vdW-DF2": 1.36, "optB88-vdW": 1.5, "HSE06-D3(BJ)": 1.45, "ωB97M-V": 1.43, "spread": "0.15 eV (11%)"}, "desorption_barrier_of_the_by_product_eV": {"r²SCAN+rVV10": 0.53, "rev-vdW-DF2": 0.36, "optB88-vdW": 0.45, "HSE06-D3(BJ)": 0.33, "ωB97M-V": 0.49, "spread": "0.20 eV (38%)"}, "vibrations": "calculated", "log10_prefactor_per_second_at_250_C": 11.8, "notes_on_the_results": {"doubts": ["A stretch of its way has no located saddle, and a higher one may lie there."]}}, "log10_rate_of_the_fastest_reaction_per_site_per_second": {"r²SCAN+rVV10": [-4.3, -3.6, -3.2], "rev-vdW-DF2": [-5.4, -4.6, -4.0], "optB88-vdW": [-4.3, -3.5, -3.0], "HSE06-D3(BJ)": [-4.3, -4.2, -3.7], "ωB97M-V": [-4.2, -4.0, -3.8], "spread": [1.2, 1.1, 1.0]}, "other_reactions": [{"equation": "Hacac → acac* + H*, by O–H scission, opening one of the face's Si–O bonds", "notes_on_the_results": {"doubts": ["At 250 °C its product mostly falls back."]}}]}}, "inhibitor_layers": {"Ru(0001)": {"form": "a layer of C₅H₇O₂ from Hacac, held by C–Ru and O–Ru bonds (Hacac → C₅H₇O₂* + ½ H₂)", "molecules_in_the_cell": 4, "molecules_per_nm2": 2.5, "height_Å": 4.5, "bonds_to_the_face": {"C–Ru": {"for_each_molecule": 3.0, "mean_Å": 2.25}, "O–Ru": {"for_each_molecule": 1.8, "mean_Å": 2.17}}, "share_of_the_face_hidden_from_above": 0.89, "widest_opening_from_above_Å": 1.5, "widest_opening_with_one_missing_Å": 3.9, "energy_of_adding_the_first_eV": {"r²SCAN+rVV10": -2.35, "rev-vdW-DF2": -1.91, "optB88-vdW": -1.8, "spread": "0.55 eV (23%)"}}, "SiO₂": {"doubts": ["Some of these results are doubtful; see the notes after them."], "molecules_in_the_cell": 1, "molecules_per_nm2": 0.7, "height_Å": 4.3, "bonds_to_the_face": {"O–Si": {"for_each_molecule": 2.0, "mean_Å": 1.82}}, "hydrogen_bonds": {"the face's O–H to its O": {"for_each_molecule": 1.0, "mean_Å": 1.97}}, "share_of_the_face_hidden_from_above": 0.24, "widest_opening_from_above_Å": 8.0, "face's_protons_left_in_the_cell": {"O–H": 7}, "energy_of_adding_the_first_eV": {"r²SCAN+rVV10": -1.19, "rev-vdW-DF2": -1.0, "optB88-vdW": -1.19, "HSE06-D3(BJ)": -1.16, "ωB97M-V": -1.25, "spread": "0.25 eV (21%)"}, "notes_on_the_results": {"doubts": ["By r²SCAN+rVV10 this form wouldn't be taken up in 100 s at 100 Pa and then stay for a second, between 100 and 300 °C, so the layer may not form.", "The layer that we call full hides 24% of the face, not counting the face's own groups, and has an opening 8.0 Å wide. One more molecule can be added, and only our criterion on its energy stops the layer there."]}}}, "precursor_on_a_full_layer": {"Ru(0001)": {"cell": "1.57 nm², with 156 atoms in the slab and its layer, 2×2 k-points and a cutoff of 540 eV", "whole_molecule": {"held_by": "no bond or hydrogen bond, going by distances", "shortest_distances_Å": {"its H to an inhibitor's O": 2.54}, "height_of_its_Ru_above_the_undisturbed_layer's_highest_heavy_atom_Å": 0.4, "bader_charge_of_the_bound_molecule_e": -0.01, "binding_energy_eV": {"r²SCAN+rVV10": -0.81, "rev-vdW-DF2": -0.69, "optB88-vdW": -0.94, "spread": "0.25 eV (31%)"}, "vibrations": "estimated", "desorption": {"log10_prefactor_per_second_at_250_C": 17.9, "log10_rate_constant_per_second": {"r²SCAN+rVV10": [9.6, 11.2, 12.3], "rev-vdW-DF2": [11.0, 12.4, "at once"], "optB88-vdW": [8.1, 10.0, 11.2], "spread": [2.9, 2.4, null]}}}, "fastest_reaction_by_r²SCAN+rVV10_at_250_C": {"equation": "RuCpEt(CO)₂ → C₉H₉O₂Ru* + H*, by C–H scission", "doubts": ["Some of these results are doubtful; see the notes after them."], "sort": "scission of one of its C–H bonds", "lengths_at_its_top_Å": {"C–H, parting": 1.51}, "barrier_eV": {"r²SCAN+rVV10": 1.46, "rev-vdW-DF2": 1.36, "optB88-vdW": 1.29, "spread": "0.17 eV (12%)"}, "top_eV": {"r²SCAN+rVV10": 0.65, "rev-vdW-DF2": 0.66, "optB88-vdW": 0.35, "spread": "0.31 eV (48%)"}, "reaction_energy_eV": {"r²SCAN+rVV10": -0.01, "rev-vdW-DF2": 0.12, "optB88-vdW": -0.15, "spread": "0.27 eV"}, "vibrations": "estimated", "log10_prefactor_per_second_at_250_C": 11.9, "notes_on_the_results": {"doubts": ["By r²SCAN+rVV10 at 250 °C its H could return within a second, so its rate holds only if that H is carried off.", "The search moved inhibitors by up to 4.4 Å across the face, and the energies include that. No barrier to those moves was calculated, so the layer may block more than this shows."]}}, "log10_rate_of_the_fastest_reaction_per_site_per_second": {"r²SCAN+rVV10": [-8.8, -7.5, -6.6], "rev-vdW-DF2": [-9.0, -7.7, -6.8], "optB88-vdW": [-5.3, -4.7, -4.2], "spread": [3.7, 3.0, 2.6]}, "other_reactions": [{"equation": "[C₅H₆O₂]H* + RuCpEt(CO)₂ → [C₅H₆O₂]Ru(C₅H₅)(CO)₂* + C₂H₆, where the inhibitor's group is in square brackets", "doubts": ["Some of these results are doubtful; see the notes after them."], "r²SCAN+rVV10": {"reaction_energy_with_the_by_product_adsorbed_eV": -0.01}, "notes_on_the_results": {"doubts": ["The surface without what leaves has no sound energy, so the rate takes that leaving to be free."]}}]}, "SiO₂": "It wasn't calculated, since this layer isn't shown to stay at any of these temperatures, by any of the methods."}, "precursor_on_a_layer_with_one_molecule_missing": {"Ru(0001)": {"cell": "1.57 nm², with 142 atoms in the slab and its layer, 2×2 k-points and a cutoff of 540 eV", "doubts": ["Some of these results are doubtful; see the notes after them."], "whole_molecule": {"held_by": "no bond or hydrogen bond, going by distances", "shortest_distances_Å": {"its H to the face's Ru": 2.79}, "height_of_its_Ru_above_the_undisturbed_layer's_highest_heavy_atom_Å": 2.6, "bader_charge_of_the_bound_molecule_e": -0.02, "binding_energy_eV": {"r²SCAN+rVV10": -0.92, "rev-vdW-DF2": -0.75, "optB88-vdW": -0.99, "spread": "0.24 eV (26%)"}, "vibrations": "estimated", "desorption": {"log10_prefactor_per_second_at_250_C": 17.9, "log10_rate_constant_per_second": {"r²SCAN+rVV10": [8.3, 10.2, 11.4], "rev-vdW-DF2": [10.4, 11.8, 12.8], "optB88-vdW": [7.5, 9.5, 10.8], "spread": [2.9, 2.3, 2.0]}}}, "fastest_reaction_by_r²SCAN+rVV10_at_250_C": {"equation": "RuCpEt(CO)₂ → C₉H₉O₂Ru* + H*, by C–H scission", "doubts": ["Some of these results are doubtful; see the notes after them."], "sort": "scission of one of its C–H bonds", "lengths_at_its_top_Å": {"C–H, parting": 1.32}, "barrier_eV": {"r²SCAN+rVV10": 0.08, "rev-vdW-DF2": 0.43, "optB88-vdW": 0.7, "spread": "0.62 eV"}, "top_eV": {"r²SCAN+rVV10": -0.84, "rev-vdW-DF2": -0.31, "optB88-vdW": -0.29, "spread": "0.55 eV (65%)"}, "reaction_energy_eV": {"r²SCAN+rVV10": -1.34, "rev-vdW-DF2": -0.77, "optB88-vdW": -0.72, "spread": "0.62 eV (46%)"}, "vibrations": "estimated", "log10_prefactor_per_second_at_250_C": 9.9, "notes_on_the_results": {"doubts": ["By r²SCAN+rVV10 at 250 °C its H could return within a second, so its rate holds only if that H is carried off."]}}, "log10_rate_of_the_fastest_reaction_per_site_per_second": {"r²SCAN+rVV10": [4.2, 4.1, 3.2], "rev-vdW-DF2": [0.5, -0.4, -1.0], "optB88-vdW": [0.3, -0.6, -1.1], "spread": [3.9, 4.7, 4.3]}, "notes_on_the_results": {"doubts": ["The whole precursor also has a lower state between the inhibitors. In r²SCAN+rVV10 it lies at -1.56 eV from the gas, and a held structure on that way in at -0.38. The rates don't wait in it, and so may be too high where it's cool."]}}, "SiO₂": "It wasn't calculated, since this layer isn't shown to stay at any of these temperatures, by any of the methods."}, "comparison": {"about": "These are calculated steps on ideal slabs, and no forecast of whether or where a film grows, even where the methods agree. A rule that we built on such steps called 22 of 50 published cases of selective deposition rightly (44%), where always saying “no selectivity” gets 25. What follows comes from the same states as the rates above. The precursor's uptake is how often an empty site gains it for at least a second. Where the bound molecule stays that long, every collision is assumed to count, less any that a calculated saddle before that state turns back. Otherwise it's the collisions times the chance of its likeliest reaction that leaves its central atom there. It has a range where a product can fall back or carry that atom off, or where the whole molecule, if it ignored its neighbours, would fill most sites but leaves within a second, as the further step that uses that state up takes a second or no time. Where r²SCAN+rVV10 has a by-product leave within that second, its calculated exit is the further step, and gives no range. By our own criterion the inhibitor stays where a lone molecule takes the layer's form within 100 s at 100 Pa, and then can't return to the gas within a second. A form that loses an H to a metal, or an acidic one to a bare metallic nitride's N or a metal's adsorbed O (whose hop to the metal is assumed), stays instead unless it's over 0.2 eV uphill in free energy, with that H adsorbed or gone as H₂ at 0.1 Pa, and always where we lack the H's energy. The layer is then taken to be complete, unless heat removes one of its molecules, or takes one over the top of a scission on a metal (other than a β hydrogen's), within a second, which may only thin it, and the precursor then has no rate. Nor has it where a form that wouldn't last crosses such a top, or loses one of two fragments other than H, sooner than it returns to the gas. Otherwise, where no form stays the surface is taken to be clean, though a few molecules may still break there, and where only another form does, whose layer wasn't calculated, the precursor has no rate. A layer is full by our own cut-off on what a further molecule gains, and a missing molecule's site is as it was before the inhibitor came. Further bonds, cross-links and reactions of a molecule's leftover ligands are left out, and only a few sorts of loss were searched. A form that has given off a by-product is assumed not to return, though on a hydroxylated oxide it might, by taking a neighbouring OH's proton.", "the_inhibitor's_fate": {"Ru(0001)": {"note": "These leave out its decomposition, which has no calculated rate.", "r²SCAN+rVV10": ["stays unless it decomposes", "stays unless it decomposes", "stays unless it decomposes"], "rev-vdW-DF2": ["stays unless it decomposes", "stays unless it decomposes", "stays but may not fill its layer"], "optB88-vdW": ["stays unless it decomposes", "stays unless it decomposes", "stays but may not fill its layer"]}, "SiO₂": {"r²SCAN+rVV10": ["reacts too slowly to stay", "doesn't stay", "doesn't stay"], "rev-vdW-DF2": ["reacts too slowly to stay", "doesn't stay", "doesn't stay"], "optB88-vdW": ["reacts too slowly to stay", "doesn't stay", "doesn't stay"], "HSE06-D3(BJ)": ["reacts too slowly to stay", "doesn't stay", "doesn't stay"], "ωB97M-V": ["reacts too slowly to stay", "reacts too slowly to stay", "doesn't stay"]}}, "log10_of_the_precursor's_uptake_on_Ru(0001)_over_that_on_SiO₂": {"without the inhibitor": {"r²SCAN+rVV10": [6.3, 6.1, 5.9], "rev-vdW-DF2": [6.7, 6.4, 6.2], "optB88-vdW": [3.1, 3.5, 3.8], "spread": [3.6, 2.9, 2.4]}}, "at_250_C": {"the inhibitor": "By r²SCAN+rVV10, on Ru(0001) the inhibitor stays unless it decomposes, and on SiO₂ it doesn't stay. On Ru(0001) no rate is given for the layer's loss by heat or H₂. On SiO₂ the inhibitor would react in about 10^3.6 s, so a longer dose or a slightly lower barrier would leave some of it. The film's own surface is like Ru(0001), so in this model further doses of the inhibitor would fare on the film as they do there.", "without the inhibitor": "By r²SCAN+rVV10, on Ru(0001) the precursor binds by 3.2 eV and stays, and is assumed to be taken up at every collision, which is an upper limit, as any barrier on its way in is left out. On SiO₂ the precursor is taken up by reacting (O–H* + RuCpEt(CO)₂ → O–Ru(C₅H₅)(CO)₂* + C₂H₆), at very roughly 10^-2 s⁻¹. On SiO₂ the top is approximate, so the rate is rough. Its calculated uptake is at least tenfold faster on Ru(0001) by all 3 methods. It's over 1 s⁻¹ on both by optB88-vdW."}}, "run_times": {"about": "Measured hours of all the calculations that this pair draws on, most of which other records share. A card is a GPU.", "programs": ["dft", "dft", "PET-MAD-S 1.6.0", "dft-python", "simple-dftd3 1.7"], "r²SCAN+rVV10": {"core_hours": 2024.23}, "rev-vdW-DF2": {"core_hours": 238.28}, "optB88-vdW": {"core_hours": 265.44}, "HSE06-D3(BJ)": {"core_hours": 0.26, "card_hours": 0.13}, "ωB97M-V": {"core_hours": 0.8, "card_hours": 0.29}, "searches, and other runs": {"core_hours": 681.77, "card_hours": 0.38}}}